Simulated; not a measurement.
{"title": "HF turning OH into H₂O, with NH₃ as the proton's relay, on hydroxylated bixbyite Y₂O₃(111), with 3.1 bridging OH per nm²", "sort": "an anion's removal by an acid", "process": "chemical etching, by neutral molecules or atoms in a vacuum, with no ions, light or solvent", "equation": "*Y + *OH + HF(g) + NH₃(g) → *Y–F + H₂O(g) + NH₃(g)", "notation": "A star marks an atom that is bound to the rest of the solid, a dot a dangling bond, and (g) one molecule or atom in the gas.", "surface": "hydroxylated bixbyite Y₂O₃(111), with 3.1 bridging OH per nm².", "molecules": ["HF, hydrogen fluoride", "NH₃, ammonia"], "series": [{"series": "A molecule parts over two of the surface's atoms (the etchant: HF; the surface: hydroxylated bixbyite Y₂O₃(111), with 3.1 bridging OH per nm²; the atoms to which its halves are drawn: Y and OH)", "what_changes": "the proton's relay", "here": "NH₃"}, {"series": "A molecule parts over two of the surface's atoms (the etchant: HF; the proton's relay: NH₃; the atoms to which its halves are drawn: a cation and OH)", "what_changes": "the surface and its site", "here": "hydroxylated bixbyite Y₂O₃(111), with 3.1 bridging OH per nm²; Y and OH"}], "method": {"slab": "The slab was cut from the bulk crystal, with 3 trilayers, of which the lowest is held. Water was split on it, at places that were sought with the learned potential PET-MAD and ranked in r²SCAN+rVV10. Its back has the same ending, which is held too. For this record DFT relaxed all but the 49 held atoms of the slab's 138 (Y₄₈H₁₂O₇₈), in a periodic cell of 14.97 by 14.97 Å at 120° (1.94 nm²) that is 22.5 Å high.", "dft": "Plane-wave PAW DFT, with a cutoff of 570 eV (around which the plane waves fade out), the Γ point alone, Gaussian smearing of 0.01 eV and a dipole correction. Each gas is one molecule in a box, at the same cutoff. Structures were converged on r²SCAN+rVV10's own forces, to 0.03 eV/Å unless a doubt says otherwise, by our optimiser, in which a learned potential only chooses the next point. Each energy is then a single point with a search for lower electronic states, magnetic ones included. The values in HSE06-D3(BJ), rev-vdW-DF2, RPBE and ωB97M-V are such single points on r²SCAN+rVV10's structures, and not those methods' own minima or saddles. RPBE has no dispersion term, so can put a state that dispersion binds, as it does a large adsorbed molecule, far too high.", "search": "Paths were searched with the potential PET-MAD (PET-MAD-S 1.6, learned from r²SCAN without spin), with D3(BJ) added. From 8 choices of reacting atoms it relaxed 240 poses with the bonds half made, tried to climb from 48 of them to saddles, and drove the bonds from 78 other starts, and found 0 paths. A path, or another reaction altogether, may exist. Beside those counts, a second search from 40 new starts, with another learned potential, offered DFT no further path. The lowest product was also sought by a second search, from new starts.", "zero_point_terms": "They are harmonic, from the vibrations of 11 atoms at and around the reacting bonds, with all the others held.", "warnings": "The optimiser's points go through the program's interface for dynamics, which can warn of a trajectory's energy whenever the search jumps to an unrelated structure. A real change of electronic state at a given structure shows against its single point, and is then listed as a doubt."}, "known_errors": ["This sort of step hasn't been checked against measurements. Where 17 saddles from the same search were set against experiments, mostly for small molecules on silicon and metals, r²SCAN+rVV10's energy from the gas was off by 0.38 eV on average (70% of their mean size), and too low in 16.", "In a random 44 steps with a whole barrier, a harder search from another seed moved that by a mean 0.04 eV (3%), and lowered no highest saddle by over 0.05 eV, but in two it found only a barrier 0.3 or 0.5 eV (5 or 48%) higher. Of eight with a partial or stray path, it lowered one by 1.05 eV (75% of those barriers' mean). Of 11 with no barrier, it gave a saddle in one. ", "Energies are electronic ones, extrapolated to no smearing, with no zero-point, thermal or entropy terms and no spin–orbit coupling. They hold for this slab and coverage, and the slab's size wasn't varied for this case."], "reacting_bonds": {"mechanism_searched": "The molecule's F goes to Y. Its H goes to OH, which leaves as H₂O. The proton goes by way of NH₃, which takes it and gives up one of its own.", "where_the_product's_search_began": "over two bonded atoms", "bonds_to_form": ["Y108–F139", "N141–H140", "O129–H142"], "bonds_to_break": ["F139–H140", "N141–H142"], "bonds_free_to_break_or_stay": ["O129–Y107", "O129–Y108", "O129–Y116"]}, "outcome": "No path for this step was found, so the barrier is unknown. The search ended thus: “The search with the potential found no path.” The product is the lowest that a separate search with the potential found, relaxed by DFT.", "values": [{"quantity": "barrier", "definition": "No path was found.", "eV": null}, {"quantity": "reaction energy", "definition": "The energy of the products apart less that of the reactants apart. It's negative where the step releases energy.", "eV": {"r²SCAN+rVV10": -0.63, "HSE06-D3(BJ)": -0.58, "rev-vdW-DF2": -0.6, "RPBE": -0.69, "ωB97M-V": -0.59}, "agreement": "The slab's 4 methods with dispersion agree on the sign, and span 0.05 eV, or 8% of r²SCAN+rVV10's value. RPBE, without dispersion, has the same sign as r²SCAN+rVV10.", "zero_point_term_to_add_eV": {"r²SCAN+rVV10": 0.02}}], "states": {"about": "All of these are r²SCAN+rVV10's, unless a key names another method. An atom's number is its place in the cell, and a bonded neighbour is any atom within about 1.3 times the sum of the covalent radii, which at a saddle can be a mere contact. Stiff vibrations are the harmonic ones above 1300 cm⁻¹, of the atoms around the reacting bonds alone. A slab's gap and edges are those of the whole thin slab at its k-points, surface states and underside included, so they aren't the material's own. Where a molecule has no bound empty level, its LUMO is a state of its box. The dipole is the whole cell's, and is positive where its positive end is on top.", "in_order": [{"state": "the surface before the step", "is": "a minimum", "lengths_Å": {"O129–Y107": 2.45, "O129–Y108": 2.4, "O129–Y116": 2.47}, "stiff_vibrations_per_cm": [3842], "bonded_neighbours_Å": {"Y107": "O123 2.16, O124 2.22, O83 2.25, O95 2.35, O92 2.45, O129 2.45", "Y108": "O91 2.19, O92 2.19, O90 2.19, O127 2.40, O129 2.40, O128 2.40", "Y116": "O96 2.15, O125 2.23, O95 2.23, O90 2.34, O132 2.41, O129 2.47", "O129": "H135 0.96, Y108 2.40, Y107 2.45, Y116 2.47"}, "bader_charges_e": {"Y107": 2.21, "Y108": 2.23, "Y116": 2.24, "O129": -1.36}, "gap_eV": {"r²SCAN+rVV10": 3.87, "HSE06-D3(BJ)": 4.67}, "band_edges_from_the_vacuum_eV": {"r²SCAN+rVV10": {"highest_filled": -5.13, "lowest_empty": -1.26}, "HSE06-D3(BJ)": {"highest_filled": -5.8, "lowest_empty": -1.14}}, "dipole_e_Å": 0.03}, {"state": "the first arriving gas", "is": "a molecule of HF", "lengths_Å": {"F139–H140": 0.92}, "stiff_vibrations_per_cm": [4095], "bonded_neighbours_Å": {"F139": "H140 0.92", "H140": "F139 0.92"}, "bader_charges_e": {"F139": -0.72, "H140": 0.72}, "homo_lumo_gap_eV": {"r²SCAN+rVV10": 9.73, "HSE06-D3(BJ)": 10.74}}, {"state": "the second arriving gas", "is": "a molecule of NH₃", "lengths_Å": {"N141–H142": 1.01}, "stiff_vibrations_per_cm": [1670, 1671, 3475, 3592, 3594], "bonded_neighbours_Å": {"N141": "H144 1.01, H142 1.01, H143 1.01", "H142": "N141 1.01"}, "bader_charges_e": {"N141": -1.05, "H142": 0.35}, "homo_lumo_gap_eV": {"r²SCAN+rVV10": 6.23, "HSE06-D3(BJ)": 6.76}}, {"state": "the surface after the step", "is": "a minimum", "lengths_Å": {"Y108–F139": 2.35}, "bonded_neighbours_Å": {"Y107": "O123 2.16, O124 2.21, O83 2.24, O95 2.35, O92 2.45, F139 2.38", "Y108": "O91 2.18, O92 2.19, O90 2.20, O127 2.39, O128 2.40, F139 2.35", "Y116": "O96 2.14, O125 2.23, O95 2.23, O90 2.35, O132 2.40, F139 2.43", "F139": "Y108 2.35, Y107 2.38, Y116 2.43"}, "bader_charges_e": {"Y107": 2.22, "Y108": 2.23, "Y116": 2.25, "F139": -0.85}, "gap_eV": {"r²SCAN+rVV10": 3.9, "HSE06-D3(BJ)": 4.71}, "band_edges_from_the_vacuum_eV": {"r²SCAN+rVV10": {"highest_filled": -5.27, "lowest_empty": -1.36}, "HSE06-D3(BJ)": {"highest_filled": -5.94, "lowest_empty": -1.24}}, "dipole_e_Å": -0.11, "other_bonds_since_the_reactants": "Y107–F139 and Y116–F139 formed"}, {"state": "the first leaving gas", "is": "a molecule of H₂O", "lengths_Å": {"O129–H142": 0.96}, "stiff_vibrations_per_cm": [1642, 3813, 3915], "bonded_neighbours_Å": {"O129": "H142 0.96, H135 0.96", "H142": "O129 0.96"}, "bader_charges_e": {"O129": -1.14, "H142": 0.57}, "homo_lumo_gap_eV": {"r²SCAN+rVV10": 7.22, "HSE06-D3(BJ)": 7.97}}, {"state": "the second leaving gas", "is": "a molecule of NH₃", "lengths_Å": {"N141–H140": 1.01}, "stiff_vibrations_per_cm": [1669, 1669, 3474, 3591, 3592], "bonded_neighbours_Å": {"H140": "N141 1.01", "N141": "H140 1.01, H144 1.01, H143 1.01"}, "bader_charges_e": {"H140": 0.35, "N141": -1.05}, "homo_lumo_gap_eV": {"r²SCAN+rVV10": 6.23, "HSE06-D3(BJ)": 6.76}}]}, "structures": {"about": "Positions in Å of the reacting groups and the atoms that hold them, with the vacuum along +z. The minima and saddles are r²SCAN+rVV10's. The slab is periodic in its plane, so two bonded atoms may be printed a cell apart.", "the surface before the step": "O83 -3.46 12.98 12.01; O90 -7.34 10.98 13.35; O91 -9.27 13.83 13.35; O92 -5.84 14.07 13.35; O95 -4.05 10.66 13.53; O96 -5.49 7.84 13.59; Y107 -3.87 12.90 14.22; Y108 -7.48 12.96 14.29; Y116 -5.79 9.73 14.57; O123 -1.95 12.15 14.87; O124 -3.67 14.93 15.10; O125 -7.68 8.67 15.10; O127 -9.22 11.90 15.56; O128 -7.53 14.99 15.56; O129 -5.70 11.98 15.56; O132 -3.90 8.73 15.70; H135 -5.57 12.18 16.49", "the surface after the step": "O83 -3.46 12.98 12.02; O90 -7.36 10.97 13.35; O91 -9.26 13.82 13.35; O92 -5.84 14.07 13.35; O95 -4.04 10.66 13.53; O96 -5.49 7.85 13.58; Y107 -3.87 12.90 14.22; Y108 -7.49 12.96 14.28; Y116 -5.79 9.72 14.56; O123 -1.95 12.15 14.86; O124 -3.67 14.93 15.08; O125 -7.68 8.67 15.09; O127 -9.21 11.90 15.56; O128 -7.53 14.99 15.56; O132 -3.92 8.72 15.70; F139 -5.69 11.98 15.44"}, "run_times": ["search for the step's paths with the learned potential PET-MAD and D3(BJ), 2 runs (144 atoms): 9,187 to 15,769 s each on 16 vCPUs (Intel Xeon).", "starts for a second search with the learned potential PET-MAD and D3(BJ), 2 runs (144 atoms): 282 to 526 s each on 8 vCPUs (AMD EPYC, Intel Xeon).", "searches for saddles and their ends with a learned potential, and not DFT, 2 runs (144 atoms): 271 to 274 s each on one shared H100.", "single points on a second search's paths with the learned potential PET-MAD and D3(BJ) (144 atoms): 130 s on 4 vCPUs (Intel Xeon).", "r²SCAN+rVV10 relaxation, with the learned potential PET-MAD choosing the steps, 16 runs (137 to 138 atoms): 52 to 399 s each on 16 vCPUs (AMD EPYC, AMD EPYC 9755, Intel Xeon).", "r²SCAN+rVV10 single point, with a search for lower electronic states, 16 runs (137 to 138 atoms): 97 to 449 s each on 16 vCPUs (AMD EPYC, Intel Xeon).", "r²SCAN+rVV10 relaxation of a molecule in the DFT code, with the learned potential PET-MAD choosing the steps, 5 runs (2 to 4 atoms): 11 to 21 s each on 8 vCPUs (AMD EPYC).", "r²SCAN+rVV10 single point of a molecule in the DFT code, with a search for lower electronic states, 5 runs (2 to 4 atoms): 17 to 25 s each on 8 vCPUs (AMD EPYC).", "r²SCAN+rVV10 search for saddles and their ends in the DFT code, with the learned potential PET-MAD choosing the steps (144 atoms): 2,657 s on 16 vCPUs (AMD EPYC).", "search for the lowest product with the learned potential PET-MAD and D3(BJ), 2 runs (140 to 144 atoms): 268 to 315 s each on 16 vCPUs (Intel Xeon).", "first guesses at the step's saddles with the learned potential PET-MAD and D3(BJ) (140 atoms): 297 s on 16 vCPUs (Intel Xeon).", "relaxations with a learned potential, and not DFT (137 atoms): 26 s on one shared H100.", "checks of the proposed structures with the learned potential PET-MAD and D3(BJ) (140 atoms): 40 s on 8 vCPUs (Intel Xeon).", "relaxations with the learned potential PET-MAD and D3(BJ) (137 atoms): 40 s on 8 vCPUs (Intel Xeon).", "rev-vdW-DF2 single point of a molecule in the DFT code, with a search for lower electronic states, 4 runs (2 to 4 atoms): 9 to 32 s each on 8 vCPUs (AMD EPYC, Intel Xeon).", "RPBE single point of a molecule in the DFT code, with a search for lower electronic states, 4 runs (2 to 4 atoms): 6 to 8 s each on 8 vCPUs (AMD EPYC, Intel Xeon).", "HSE06-D3(BJ) single point of a molecule in the DFT code, with a search for lower electronic states, 4 runs (2 to 4 atoms): 10 to 13 s each on 8 vCPUs (AMD EPYC, Intel Xeon).", "ωB97M-V single point of a molecule in the DFT code, with a search for lower electronic states, 4 runs (2 to 4 atoms): 30 to 78 s each on 8 vCPUs (AMD EPYC, Intel Xeon).", "rev-vdW-DF2 single point, with a search for lower electronic states, 4 runs (137 to 138 atoms): 53 to 188 s each on 16 vCPUs (AMD EPYC, Intel Xeon).", "RPBE single point, with a search for lower electronic states, 4 runs (137 to 138 atoms): 46 to 110 s each on 16 vCPUs (AMD EPYC, Intel Xeon, Intel Xeon Platinum 8488C).", "HSE06-D3(BJ) single point, with a search for lower electronic states, 4 runs (137 to 138 atoms): 20 to 25 s each on one H100.", "ωB97M-V single point, with a search for lower electronic states, 4 runs (137 to 138 atoms): 43 to 62 s each on one H100.", "r²SCAN+rVV10 force constants by finite differences in the DFT code, 4 runs (137 to 138 atoms): 497 to 689 s each on 16 vCPUs (Intel Xeon).", "r²SCAN+rVV10 force constants by finite differences in the DFT code, 4 runs (2 to 4 atoms): 25 to 76 s each on 8 vCPUs (AMD EPYC, Intel Xeon)."]}